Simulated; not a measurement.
{"formula": "SrMgCuSi2", "space_group": "I-4m2", "property": "relaxed structure and formation energy", "method": {"name": "r²SCAN", "program": "dft", "known_error": "On alloys and other crystals with few anions or none in our tests, it missed measured formation enthalpies by 0.05 eV per atom and volumes by 1.5% on average. Its competing phases and elements may have used any of our builds. Put on one zero, their energies agreed within 0.13 meV per atom in nine of ten, but about one magnetic run in fifty ended in another state."}, "notes": ["A learned potential took the relaxation's first steps, and DFT finished it. No distortion of lower symmetry was looked for, except any that an order of spins or orbitals brings, so the crystal may be unstable against one.", "The hull is built from a list of measured and predicted phases of these elements, in the same method. Most of those were relaxed by a learned potential and then loosely by DFT, which in a few left the potential's cell as it was.", "In our tests the cohesive energies of 22 transition metals missed by 0.4 eV per atom on average, and a compound carries its elements' errors in proportion.", "The states at the Fermi level are averaged over about 0.1 eV.", "The formation energy is relative to fcc Sr (ferromagnetic in r²SCAN, unlike the real metal; the moments lower that metal by about 8 meV per Sr atom), hcp Mg, fcc Cu and diamond Si.", "Our list of phases has no other structure of this formula, so none was compared."], "structure": {"cell": {"a": 4.281, "c": 10.723}, "sites": [["Sr", "2a", 0, 0, 0], ["Mg", "2c", 0, 0.5, 0.25], ["Cu", "2d", 0, 0.5, 0.75], ["Si", "4e", 0, 0, 0.3886]], "relaxed_in": "r²SCAN", "before_relaxation": {"source": "a calculated one from the Open Quantum Materials Database", "space_group": "I-4m2", "cell": {"a": 4.286, "c": 10.744}, "sites": [["Sr", "2a", 0, 0, 0], ["Mg", "2c", 0, 0.5, 0.25], ["Cu", "2d", 0, 0.5, 0.75], ["Si", "4e", 0, 0, 0.3888]]}}, "values": {"formation_energy_eV_per_atom": -0.35, "energy_above_hull_meV_per_atom": 68, "cohesive_energy_eV_per_atom": 3.7, "band_gap_eV": 0.0, "states_at_fermi_level_per_eV_per_atom": 0.22, "unenhanced_sommerfeld_coefficient_mJ_per_K2_per_mol_of_atoms": 0.53, "density_g_per_cm3": 3.91, "volume_Å3_per_atom": 19.65, "magnetic_order": "none", "dimensions_of_bonding": 3, "is_polar": false, "nearest_neighbours_Å": {"Si–Si": 2.39, "Cu–Si": 2.61, "Mg–Si": 2.61, "Sr–Si": 3.25}, "neighbours": {"Sr": "8 Si at 3.25 Å, 4 Mg at 3.43 Å and 4 Cu at 3.43 Å", "Mg": "4 Si at 2.61 Å, 4 Cu at 3.03 Å and 4 Sr at 3.43 Å", "Cu": "4 Si at 2.61 Å, 4 Mg at 3.03 Å and 4 Sr at 3.43 Å", "Si": "1 Si at 2.39 Å, 2 Mg at 2.61 Å, 2 Cu at 2.61 Å and 4 Sr at 3.25 Å"}, "lowest_mixture_of_other_formulas": [{"formula": "Sr2CuSi3", "space_group": "Fmmm", "share_of_atoms": 0.6, "formation_energy_eV_per_atom": -0.549, "structure_is_from": "OQMD"}, {"formula": "Mg2Si", "space_group": "Fm-3m", "share_of_atoms": 0.2, "formation_energy_eV_per_atom": -0.204, "structure_is_from": "the Materials Project"}, {"formula": "Mg2Cu3Si", "space_group": "P6_3/mmc", "share_of_atoms": 0.2, "formation_energy_eV_per_atom": -0.241, "structure_is_from": "the Materials Project"}], "energy_above_that_mixture_meV_per_atom": 68}, "notes_on_the_results": {"notes": ["No moments survive from a start with parallel spins."]}, "run_times": {"relaxation_and_ground_state": ["The learned potential PET-MAD, first guess at the structure, which DFT may not use (5 atoms): 11 s on 4 vCPUs (AMD EPYC).", "r²SCAN single point, 4 runs (5 atoms): from 8 s (128 k-points, spin-polarised) to 13 s (864 k-points) on 4 vCPUs (AMD EPYC), summing to 39 s.", "r²SCAN relaxation, 2 runs (5 atoms): 16 s (864 k-points, 4 steps) and 18 s (400 k-points, 6 steps) on 4 vCPUs (AMD EPYC).", "r²SCAN single point with band energies (5 atoms, 512 k-points, bands at 199 k-points): 19 s on 4 vCPUs (AMD EPYC).", "Together these used 6.9 vCPU-minutes."]}}